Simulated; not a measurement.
{"formula": "Tl3ScSb2Se6", "space_group": "C2/m", "property": "refractive index and optical absorption", "method": {"name": "r²SCAN+rVV10 by independent particles, moved to HSE06's gap, without excitons, local fields, phonons or spin–orbit coupling", "program": "dft", "known_error": "In our tests on 54 crystals with direct gaps over 1.2 eV, it missed the refractive index measured below the gap by 3% on average, while Abbe numbers were about a quarter too high, and absorption near the edge was often only half the measured."}, "notes": ["If p, d or f levels of Tl and Sb form a band edge, spin–orbit coupling mixes them, which can brighten a weak or forbidden transition, though not one that parity forbids, and can shrink the spread between polarisations.", "The onsets share the error of HSE06's gap. In our tests on 56 compounds of Tl, Pb or Bi, HSE06 without spin–orbit coupling missed the measured gap by 0.5 eV on average, and was usually too wide.", "Coordinates of k are in the reciprocal axes of the conventional cell.", "The remaining notes are on the crystal's structure and ground state.", "Without spin–orbit coupling, a narrow gap in r²SCAN+rVV10 of a compound of Sb, Te, Hg or Tl can be too wide as well as too narrow.", "With spin–orbit coupling a gap in r²SCAN+rVV10 is usually too narrow, so it needn't be nearer the real one than the gap without."], "caution": "Some of these results are doubtful; see the notes after them.", "structure": {"cell": {"a": 7.092, "b": 12.274, "c": 7.919, "beta": 107.35}, "sites": [["Tl", "2a", 0, 0, 0], ["Tl", "4g", 0, 0.3309, 0], ["Sc", "2d", 0, 0.5, 0.5], ["Sb", "4h", 0, 0.1665, 0.5], ["Se", "4i", 0.2491, 0, 0.7058], ["Se", "8j", 0.2277, 0.3401, 0.7041]], "relaxed_in": "r²SCAN+rVV10", "starting_structure": "a calculated one from the Alexandria database"}, "values": {"refractive_index_at_long_wavelengths": 3.83, "electronic_permittivity": 14.7, "refractive_index_at_589_nm": 5.33, "refractive_index_at_589_nm_by_polarisation": {"nearly perpendicular to the ab plane": 5.0, "at 5° from a": 5.43, "along b": 5.54}, "birefringence_at_long_wavelengths": 0.027, "birefringence_at_589_nm": 0.538, "abbe_number": null, "onset_of_direct_absorption_at_1_per_μm_eV": 1.58, "onset_above_band_gap_eV": 0.59, "onset_of_direct_absorption_at_10_per_μm_eV": 1.86, "direct_absorption_at_589_nm_per_μm": 26, "efficiency_of_an_ideal_solar_cell_0.5_μm_thick_by_direct_absorption_percent": 17.4}, "ground_state": {"method": "r²SCAN+rVV10", "program": "dft", "energy_above_hull_meV_per_atom": 1, "magnetic_order": "none"}, "notes_on_the_results": {"notes": ["Every transition is moved up by 0.24 eV, which makes the least direct gap 1.17 eV, as in HSE06. The band gap in HSE06 is 1.00 eV, and without phonons nothing is absorbed between the two.", "The transition across r²SCAN+rVV10's least direct gap, at the zone-boundary point k = (0, 1, 0), is forbidden or nearly so: its Kane energy 2|p|²/m is under 0.01 eV. The first transition at that point whose mean Kane energy is 1 eV or more lies 0.36 eV higher.", "Direct absorption that is under 1 per μm, but can still matter in a thick piece, begins at the least direct gap of 1.17 eV.", "Some polarisation reaches 1 per μm at 1.54 eV, and at 1.64 eV all of them do, a spread of 0.10 eV. The first polarisation lies at 8° from a and the last at 7° from c, 72° apart.", "Up to 8 eV, the mean ε₂, smoothed by 0.1 eV, has a peak of 26 at 2.6 eV.", "Light of 589 nm lies above the direct gap, so the index there is the real part of a complex one, which we haven't tested and which can change fast with the wavelength. The mean index doesn't rise from 656 nm to 486, where it is 5.28 and 4.94, so it has no Abbe number.", "Sunlight (AM1.5G) offers 48.3 mA/cm² above the band gap of 1.00 eV, of which a film 500 nm thick on a mirror, with no reflection at its front, absorbs 27.2 by direct transitions. With only the radiative loss of a perfect absorber with that gap, a film's efficiency would be 17.4%.", "Spin–orbit coupling, which is left out, narrows the least direct gap by 0.18 eV, and may move the onsets by as much."]}, "run_times": {"this_property": ["HSE06 single point with band energies (12 atoms, 48 k-points, bands at 3 k-points): 46 s on 16 vCPUs (AMD EPYC).", "r²SCAN+rVV10 single point with independent-particle optics (12 atoms, 100 k-points, 152 bands, k·p interpolation between the k-points): 28 s on 16 vCPUs (AMD EPYC).", "r²SCAN+rVV10 single point with independent-particle optics (12 atoms, 100 k-points, 1 k-point for the optics, 24 empty bands): 19 s on 16 vCPUs (Intel Xeon).", "Together these used 25 vCPU-minutes."]}}